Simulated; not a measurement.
{"formula": "Cs2Ge3Cl8", "space_group": "C2/m", "property": "refractive index and optical absorption", "method": {"name": "r²SCAN+rVV10 by independent particles, moved to HSE06's gap, without excitons, local fields, phonons or spin–orbit coupling", "program": "dft", "known_error": "In our tests on 54 crystals with direct gaps over 1.2 eV, it missed the refractive index measured below the gap by 3% on average, while Abbe numbers were about a quarter too high, and absorption near the edge was often only half the measured."}, "notes": ["The onsets share the error of HSE06's gap. In our tests on 31 oxides and halides of Zn, Cd, Ga, In, Ge, Sn or Sb, HSE06's gap was nearly always narrower than the measured one, by 0.55 eV on average.", "Coordinates of k are in the reciprocal axes of the conventional cell.", "The remaining notes are on the crystal's structure and ground state.", "The gap of a halide in r²SCAN+rVV10 is typically 25 to 35% too narrow, by our tests."], "caution": "The crystal's structure or ground state is in some doubt; see the notes after the results.", "values": {"refractive_index_at_long_wavelengths": 1.93, "electronic_permittivity": 3.73, "refractive_index_at_589_nm": 2.0, "refractive_index_at_589_nm_by_polarisation": {"at 4° from a": 1.98, "along b": 1.98, "nearly perpendicular to the ab plane": 2.04}, "birefringence_at_long_wavelengths": 0.057, "birefringence_at_589_nm": 0.064, "abbe_number": 19, "onset_of_direct_absorption_at_1_per_μm_eV": 3.99, "onset_above_band_gap_eV": 0.3, "onset_of_direct_absorption_at_10_per_μm_eV": 4.39, "direct_absorption_at_589_nm_per_μm": 0, "efficiency_of_an_ideal_solar_cell_0.5_μm_thick_by_direct_absorption_percent": 0.2}, "structure": {"cell": {"a": 16.065, "b": 7.284, "c": 7.26, "beta": 106.94}, "sites": [["Cs", "4i", 0.262, 0, 0.8004], ["Ge", "2a", 0, 0, 0], ["Ge", "4h", 0, 0.2439, 0.5], ["Cl", "4i", 0.1199, 0, 0.3469], ["Cl", "4i", 0.4051, 0, 0.5446], ["Cl", "8j", 0.0892, 0.2499, 0.866]], "relaxed_in": "r²SCAN+rVV10", "starting_structure": "a calculated one from the Alexandria database"}, "ground_state": {"method": "r²SCAN+rVV10", "program": "dft", "energy_above_hull_meV_per_atom": 105, "magnetic_order": "none"}, "notes_on_the_results": {"notes": ["Every transition is moved up by 0.65 eV, which makes the least direct gap 3.70 eV, as in HSE06. That is also its band gap, to within 0.02 eV.", "The transition across r²SCAN+rVV10's least direct gap, at the zone-boundary point k = (0.5, 0.5, −0.5), is weak: its Kane energy 2|p|²/m is 0.04 eV, as a mean over polarisations. The first transition at that point whose mean Kane energy is 1 eV or more lies 0.79 eV higher.", "Some polarisation reaches 1 per μm at 3.72 eV, and at 4.24 eV all of them do, a spread of 0.52 eV. The first polarisation lies at 19° from a and the last at 49° from c, 76° apart. In between, the strongest absorption falls back to 0.99 per μm, at 3.84 eV.", "Up to 11 eV, the mean ε₂, smoothed by 0.1 eV, has peaks of 2.2 at 4.8 eV, 7.8 at 5.8 eV and 6.1 at 7.2 eV.", "The remaining notes are on the crystal's structure and ground state.", "The crystal's relaxation moved far from the starting structure."]}, "run_times": {"this_property": ["HSE06 single point with band energies (13 atoms, 15 k-points, bands at 7 k-points): 19 s on 16 vCPUs (Intel Xeon).", "r²SCAN+rVV10 single point with independent-particle optics (13 atoms, 48 k-points, 129 bands, k·p interpolation between the k-points): 94 s on 4 vCPUs (Intel Xeon).", "r²SCAN+rVV10 single point with independent-particle optics (13 atoms, 48 k-points, 1 k-point for the optics, 30 empty bands): 54 s on 4 vCPUs (Intel Xeon).", "Together these used 15 vCPU-minutes."]}}